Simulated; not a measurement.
{"material": "amorphous SiO₂/largely crystalline HfO₂ with an oxide layer of 75% Be and 25% Sr", "family": "dipole layers between amorphous silica and largely crystalline hafnia", "design": {"dopant": "Be", "codopant": "Sr", "share": 25}, "added_cations_1e14_per_cm2": {"Be": 5.44, "Sr": 1.81}, "method": "Learned potentials made this structure. NEP89 quenched the two films, and PET-MAD relaxed them, and then, with every mass set to 25 u, melted the middle of the stack at 5000 K, held it at 3200 K for 4.5 ps, cooled it to 1400 K in 9 ps and then to 100 K, and relaxed it. r²SCAN at 500 eV (PAW, Γ point, dipole correction) then relaxed it for up to 12 steps, towards 0.12 eV/Å. Atoms tagged 0 stayed where the potentials put them, and those tagged 2 moved as one body. The undoped stacks' and crystalline oxides' values were calculated beforehand in the DFT code, with the same PAW files. A threshold shift is the vacuum step of a blank, which is the same stack with a layer of HfO₂, less this stack's.", "check_against_measurements": "This method missed its check: for six elements, differences between mean shifts were 0.32 V off, where 0.25 was allowed and predicting no change gives 0.44. That supports a large change's direction, and not its size. The other quantities are unchecked. No measured shift was compared for Be. Measured with Sr alone, in other stacks: the most negative of five caps of unknown dose (Kirsch et al., Applied Physics Letters, 2008), whose shifts were 0.25 to 0.6 V in size (Sivasubramani et al., VLSI Symposium 2007).", "limits": "There is no silicon channel, gate metal or fixed charge, and the layer was put at the interface by hand. The potentials have no explicit long-range electrostatics. PET-MAD's energies favour large dipoles more than r²SCAN's do, so it probably exaggerates differences between layers. The slab's free faces can set its gap. The melt's height is fixed by an assumed volume for each oxide, which the added thickness mostly repeats.", "note": "This is one small glass. Its step scatters from glass to glass by 0.6 to 1.2 V, depending on the layer, so only the mean of many is a prediction. A state's shares are as the DFT code divides it among the atoms, and another division would give other shares.", "zero_of_the_shifts": "The blank only adds HfO₂ to HfO₂, which should shift nothing, yet its vacuum step lies 0.26 ± 0.05 V from that of the stack with no layer, for an unknown cause. So the zero of these shifts is unsure by about that much, and those from the blank were mostly more negative than the measured ones.", "threshold_shift_of_all_cells_V": {"mean": -0.321, "standard_error": 0.072, "cells": 128, "mean_from_the_stack_with_no_layer": -0.056}, "r2SCAN": {"vacuum_step_hafnia_less_silica_eV": -0.307, "slab_gap_eV": 4.323, "highest_filled_state_shares": {"O": 0.95, "Si": 0.0, "Hf": 0.05, "Be": 0.0, "Sr": 0.0}, "lowest_empty_state_shares": {"O": 0.64, "Si": 0.11, "Hf": 0.12, "Be": 0.06, "Sr": 0.08}, "threshold_shift_V": -0.467, "largest_force_left_eV_per_angstrom": 0.076, "dopants": {"Be": {"effective_coordination_number": 2.97, "oxygen_bond_angstrom": 1.54, "share_of_its_oxygens_on_Si": 0.41, "share_of_its_oxygens_on_Hf": 0.65}, "Sr": {"effective_coordination_number": 4.75, "oxygen_bond_angstrom": 2.536, "share_of_its_oxygens_on_Si": 0.4, "share_of_its_oxygens_on_Hf": 0.7}}, "Si_O_Si_bridges": 44, "oxygens_on_one_Si": 8, "O_O_bonds": 0}, "structure_from_the_learned_potentials": {"cell_angstrom": [10.5, 10.5, 28.0], "elements": "O O O O O O Si O O O O Si O Si O O O O O O Si Si O O O Si O O Si Si O O Si O O O Si Si O O O Si O Si O Si O O O O O Si Si Si O O Si Si O Si O Si O Si O O O Si O O O Si O O O Hf O O O Hf Hf Hf O O O Hf Hf O O O O O O O O O O O Hf O O Hf O Hf O Hf O O Hf Hf O O Hf O O Hf Hf Hf O O O O O Hf Hf Hf O O O O O O Hf O O O Hf Hf O O Hf Hf O O Be O Be Be O Sr O O Be O Be Sr O O O Be", "tags": "1000110101101101010001000110101111010011010010111001100011011011001000101211222212112122121222211111122121122121211221122221211112122112111222121111111111111111", "positions_angstrom": [[9.771, 6.71, 13.349], [0.661, 9.747, 8.188], [6.392, 0.08, 5.923], [7.056, 6.276, 7.812], [9.221, 1.173, 11.684], [6.642, 4.547, 9.842], [3.548, 4.322, 8.434], [0.695, 0.608, 13.104], [1.014, 5.761, 5.565], [2.449, 8.216, 9.566], [7.302, 5.694, 12.339], [2.032, 4.522, 5.864], [3.65, 6.83, 11.544], [5.998, 8.731, 9.682], [0.21, 8.219, 6.07], [8.702, 2.224, 9.492], [8.786, 9.761, 6.912], [3.396, 5.556, 9.453], [6.623, 9.384, 8.337], [3.448, 2.837, 9.082], [7.683, 5.137, 8.743], [3.583, 7.098, 9.933], [4.848, 4.446, 7.465], [6.923, 8.059, 5.987], [3.56, 4.6, 5.212], [10.358, 6.076, 9.579], [5.085, 4.499, 11.887], [0.083, 6.417, 7.976], [1.807, 9.716, 9.339], [8.781, 2.547, 7.937], [7.104, 8.206, 10.765], [2.534, 4.298, 12.061], [5.675, 0.327, 11.612], [5.087, 9.745, 10.555], [0.452, 0.403, 5.809], [0.989, 2.381, 11.112], [10.4, 6.648, 6.366], [6.131, 1.59, 6.49], [0.668, 4.752, 10.109], [7.438, 7.91, 13.604], [1.228, 3.154, 5.415], [1.025, 3.952, 11.473], [7.602, 1.926, 7.049], [0.953, 1.858, 6.376], [0.244, 7.159, 10.76], [5.069, 4.354, 5.858], [8.782, 5.836, 9.725], [4.986, 7.542, 9.28], [7.611, 3.215, 11.866], [2.431, 1.623, 6.985], [10.278, 2.245, 7.43], [0.383, 0.953, 11.575], [8.016, 1.958, 10.91], [3.51, 1.493, 8.177], [5.62, 2.829, 5.538], [5.017, 1.381, 7.643], [7.621, 8.753, 12.215], [6.669, 4.535, 11.496], [8.871, 6.285, 5.88], [3.794, 5.38, 12.297], [0.984, 10.302, 10.615], [7.275, 6.494, 6.221], [9.234, 8.894, 12.022], [10.392, 7.757, 12.233], [2.263, 4.556, 7.476], [8.531, 4.134, 7.805], [6.607, 1.25, 10.631], [10.399, 9.663, 6.742], [6.222, 5.468, 5.466], [3.064, 0.186, 8.986], [1.08, 8.48, 13.074], [7.186, 9.444, 6.802], [0.942, 3.831, 18.068], [4.041, 10.269, 22.776], [2.17, 1.43, 17.045], [9.265, 8.238, 18.687], [9.277, 2.622, 20.774], [7.537, 7.829, 22.73], [7.543, 10.271, 22.779], [5.788, 3.87, 22.358], [5.642, 2.593, 18.571], [7.54, 1.211, 21.253], [5.234, 9.76, 17.807], [7.557, 2.0, 18.886], [4.039, 2.576, 22.726], [2.331, 3.932, 14.466], [4.043, 6.456, 21.253], [9.29, 0.092, 20.965], [4.018, 1.331, 19.11], [4.038, 5.019, 22.784], [7.713, 9.34, 19.196], [2.283, 2.616, 20.773], [0.543, 5.016, 22.788], [9.285, 7.87, 20.773], [5.792, 0.093, 20.961], [9.842, 1.754, 16.762], [9.049, 4.544, 17.539], [9.99, 7.296, 16.747], [2.306, 2.531, 18.738], [7.66, 6.625, 19.014], [0.525, 1.587, 19.231], [5.793, 9.121, 22.351], [5.786, 2.619, 20.77], [4.155, 5.488, 17.655], [7.538, 5.021, 22.788], [9.455, 2.657, 18.456], [2.329, 6.389, 17.183], [0.533, 2.574, 22.729], [9.287, 3.871, 22.363], [6.14, 8.294, 18.598], [5.792, 5.34, 20.969], [3.91, 3.904, 18.863], [7.54, 6.459, 21.258], [3.991, 6.919, 19.14], [3.543, 5.69, 13.852], [2.294, 9.118, 22.351], [0.544, 6.453, 21.256], [8.765, 8.033, 15.315], [3.82, 10.33, 14.881], [2.299, 7.865, 20.766], [7.533, 2.578, 22.731], [4.047, 7.827, 22.724], [9.292, 5.344, 20.976], [2.048, 7.945, 18.631], [4.04, 1.207, 21.251], [0.439, 5.531, 17.163], [0.461, 6.573, 19.056], [3.485, 4.189, 16.135], [9.748, 9.658, 14.759], [0.549, 7.824, 22.723], [2.695, 9.012, 17.087], [2.292, 5.338, 20.966], [9.291, 9.122, 22.356], [5.028, 1.955, 16.734], [0.822, 5.347, 15.109], [0.541, 10.265, 22.782], [7.42, 5.772, 17.139], [3.798, 0.166, 16.828], [1.003, 2.621, 15.024], [2.288, 0.09, 20.962], [0.539, 1.206, 21.256], [2.289, 3.87, 22.359], [4.554, 0.977, 12.474], [5.793, 7.868, 20.766], [0.342, 9.74, 13.684], [7.69, 8.205, 16.933], [4.301, 2.89, 15.779], [4.009, 1.018, 13.887], [5.588, 6.788, 17.076], [2.83, 7.915, 14.863], [6.105, 4.34, 17.59], [0.472, 9.17, 18.776], [10.468, 5.418, 13.817], [6.849, 10.135, 12.554], [7.673, 6.325, 13.626], [9.367, 1.772, 14.339], [0.164, 4.249, 12.816], [7.945, 5.993, 15.16], [3.77, 2.488, 14.396], [0.848, 1.869, 16.344]]}, "structure_after_r2SCAN": {"cell_angstrom": [10.5, 10.5, 28.0], "elements": "O O O O O O Si O O O O Si O Si O O O O O O Si Si O O O Si O O Si Si O O Si O O O Si Si O O O Si O Si O Si O O O O O Si Si Si O O Si Si O Si O Si O Si O O O Si O O O Si O O O Hf O O O Hf Hf Hf O O O Hf Hf O O O O O O O O O O O Hf O O Hf O Hf O Hf O O Hf Hf O O Hf O O Hf Hf Hf O O O O O Hf Hf Hf O O O O O O Hf O O O Hf Hf O O Hf Hf O O Be O Be Be O Sr O O Be O Be Sr O O O Be", "tags": "1000110101101101010001000110101111010011010010111001100011011011001000101211222212112122121222211111122121122121211221122221211112122112111222121111111111111111", "positions_angstrom": [[9.756, 6.655, 13.269], [0.661, 9.747, 8.188], [6.392, 0.08, 5.923], [7.056, 6.276, 7.812], [9.235, 1.089, 11.642], [6.648, 4.481, 9.797], [3.548, 4.322, 8.434], [0.715, 0.546, 13.074], [1.014, 5.761, 5.565], [2.456, 8.2, 9.526], [7.343, 5.55, 12.27], [2.032, 4.522, 5.864], [3.704, 6.817, 11.509], [5.978, 8.663, 9.628], [0.21, 8.219, 6.07], [8.742, 2.214, 9.484], [8.786, 9.761, 6.912], [3.372, 5.543, 9.451], [6.623, 9.384, 8.337], [3.448, 2.837, 9.082], [7.683, 5.137, 8.743], [3.584, 7.088, 9.901], [4.848, 4.446, 7.465], [6.923, 8.059, 5.987], [3.56, 4.6, 5.212], [10.358, 6.018, 9.553], [5.066, 4.43, 11.813], [0.083, 6.417, 7.976], [1.819, 9.698, 9.325], [8.781, 2.547, 7.937], [7.078, 8.1, 10.684], [2.526, 4.283, 11.915], [5.706, 0.251, 11.518], [5.057, 9.641, 10.53], [0.452, 0.403, 5.809], [1.004, 2.312, 11.063], [10.4, 6.648, 6.366], [6.131, 1.59, 6.49], [0.627, 4.644, 9.987], [7.406, 7.816, 13.476], [1.228, 3.154, 5.415], [1.02, 3.894, 11.369], [7.602, 1.926, 7.049], [0.953, 1.858, 6.376], [0.327, 7.054, 10.736], [5.069, 4.354, 5.858], [8.776, 5.839, 9.723], [4.964, 7.498, 9.176], [7.519, 3.056, 11.819], [2.431, 1.623, 6.985], [10.278, 2.245, 7.43], [0.398, 0.897, 11.554], [8.022, 1.847, 10.857], [3.51, 1.493, 8.177], [5.62, 2.829, 5.538], [5.017, 1.381, 7.643], [7.629, 8.665, 12.11], [6.649, 4.418, 11.447], [8.871, 6.285, 5.88], [3.789, 5.329, 12.214], [1.002, 10.232, 10.614], [7.275, 6.494, 6.221], [9.236, 8.793, 11.887], [10.408, 7.692, 12.173], [2.263, 4.556, 7.476], [8.531, 4.134, 7.805], [6.663, 1.084, 10.481], [10.399, 9.663, 6.742], [6.222, 5.468, 5.466], [3.064, 0.186, 8.986], [1.087, 8.42, 13.016], [7.186, 9.444, 6.802], [0.97, 3.772, 17.877], [4.087, 10.248, 22.594], [2.199, 1.396, 16.851], [9.292, 8.224, 18.528], [9.323, 2.601, 20.593], [7.583, 7.808, 22.549], [7.589, 10.25, 22.597], [5.834, 3.849, 22.177], [5.673, 2.552, 18.394], [7.586, 1.19, 21.072], [5.261, 9.726, 17.634], [7.586, 1.969, 18.717], [4.084, 2.555, 22.544], [2.281, 3.864, 14.355], [4.089, 6.435, 21.071], [9.336, 0.071, 20.783], [4.05, 1.29, 18.905], [4.083, 4.998, 22.602], [7.73, 9.311, 19.027], [2.329, 2.595, 20.592], [0.589, 4.995, 22.607], [9.331, 7.849, 20.591], [5.838, 0.072, 20.78], [9.855, 1.663, 16.649], [9.07, 4.489, 17.409], [9.942, 7.221, 16.62], [2.346, 2.497, 18.556], [7.699, 6.599, 18.838], [0.584, 1.551, 19.055], [5.838, 9.1, 22.169], [5.832, 2.598, 20.589], [4.168, 5.443, 17.489], [7.584, 5.0, 22.606], [9.495, 2.612, 18.316], [2.353, 6.362, 17.006], [0.579, 2.553, 22.547], [9.333, 3.85, 22.181], [6.165, 8.26, 18.422], [5.838, 5.319, 20.787], [3.96, 3.873, 18.716], [7.586, 6.438, 21.077], [4.03, 6.888, 18.957], [3.541, 5.606, 13.769], [2.34, 9.097, 22.17], [0.59, 6.432, 21.074], [8.74, 7.964, 15.191], [3.891, 10.271, 14.711], [2.345, 7.844, 20.585], [7.578, 2.556, 22.55], [4.093, 7.806, 22.542], [9.337, 5.323, 20.794], [2.089, 7.914, 18.456], [4.086, 1.186, 21.069], [0.45, 5.491, 17.035], [0.518, 6.538, 18.886], [3.431, 4.098, 16.024], [9.711, 9.595, 14.633], [0.594, 7.803, 22.541], [2.723, 8.981, 16.905], [2.337, 5.317, 20.784], [9.337, 9.101, 22.174], [5.076, 1.915, 16.527], [0.805, 5.291, 14.993], [0.587, 10.244, 22.6], [7.438, 5.7, 17.01], [3.826, 0.13, 16.659], [0.932, 2.568, 14.876], [2.334, 0.069, 20.781], [0.585, 1.185, 21.074], [2.335, 3.848, 22.177], [4.623, 0.983, 12.358], [5.838, 7.847, 20.585], [0.375, 9.678, 13.64], [7.663, 8.208, 16.763], [4.257, 2.829, 15.634], [4.029, 0.981, 13.748], [5.61, 6.729, 16.907], [2.964, 7.876, 14.706], [6.12, 4.276, 17.393], [0.511, 9.128, 18.595], [10.45, 5.355, 13.717], [6.876, 10.058, 12.461], [7.681, 6.241, 13.526], [9.262, 1.588, 14.318], [0.162, 4.223, 12.694], [7.946, 5.926, 15.037], [3.726, 2.428, 14.25], [0.85, 1.815, 16.196]]}, "run_times": ["melt and quench of 2 cells with the learned potential PET-MAD, 64 runs (160 atoms): 2,404 to 5,234 s each on 4 vCPUs (AMD EPYC, Intel Xeon).", "r²SCAN relaxation, 128 runs (160 atoms): 104 to 851 s each on 16 vCPUs (AMD EPYC, Intel Xeon).", "HSE06 single point, 4 runs (160 atoms): 372 to 573 s each on 16 vCPUs (AMD EPYC, Intel Xeon)."]}